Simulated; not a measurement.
{"formula": "Nb10Ge6P", "space_group": "P-31m", "property": "optical response and colour of a metal", "method": {"name": "r²SCAN", "program": "dft", "known_error": "In our tests on 21 metals, its reflectance near 633 nm missed the measured one by 4 percentage points in the median, but by 19 to 28 in copper, TiN and AuAl₂, and in an earlier test by 38 in VN."}, "notes": ["The spectrum is that of independent particles, without local fields or spin–orbit coupling. The free electrons' damping isn't calculated, but taken as 0.1 eV. The transitions between bands are smeared by 0.1 eV, and their lifetimes, which would smooth peaks and dips, are left out.", "A reflectance is a flat surface's at normal incidence, and the colour is that of its mirror reflection in daylight. They and ε are means over polarisations. The film is free-standing and has that mean ε, and the sunlight is AM1.5G. The sphere is far smaller than the wavelength, and a value for a range is a mean over photon energy.", "The lowest plasmon is taken as the first energy at which ε₁ rises through zero with an ε₂ under 2, or under 5 if that zero is sharp. The strongest peak of energy loss can lie far higher. Over 8 eV ε₁ often grazes zero, so the plasmon can be many eV wide, and another zero could have counted. Its energy hasn't been tested against measurement."], "values": {"unscreened_plasma_energy_of_free_electrons_eV": 2.67, "polarisation_of_plasmon_and_onset": "none, as they are those of the mean ε", "lowest_plasmon_eV": 20.18, "interband_onset_eV": null, "reflectance_percent": {"450 nm": 48, "550 nm": 51, "633 nm": 57, "650 nm": 58}, "permittivity_at_633_nm": {"ε1": -2.3, "ε2": 22}, "interband_ε2": {"0.5 eV": 80, "0.75 eV": 62, "1 eV": 47, "1.25 eV": 36, "1.5 eV": 34, "2 eV": 21, "3 eV": 16, "5 eV": 14}, "plasmonic_quality_−ε1/ε2_at_633_nm": 0.11, "colour_CIELAB": {"L*": 77, "a*": 4, "b*": 4, "C*": 5}, "sunlight_absorbed_by_an_opaque_piece_percent": 41, "daylight_through_a_10_nm_film_percent": 25, "width_of_hyperbolic_range_eV": 0.0, "absorption_of_a_small_sphere_in_water_um2_per_um3": {"400 to 700 nm": 14, "700 to 1350 nm": 4.2}, "mean_interband_ε2_from_800_to_2500_nm": 50}, "structure": {"cell": {"a": 7.782, "c": 5.347}, "sites": [["Nb", "2c", "1/3", "2/3", 0], ["Nb", "2d", "1/3", "2/3", 0.5], ["Nb", "6k", 0.256, 0, 0.2622], ["Ge", "6k", 0.3944, 0, 0.7494], ["P", "1a", 0, 0, 0]], "relaxed_in": "r²SCAN", "starting_structure": "a guess, made by putting other elements into another crystal's structure, and relaxing or resizing it with learned potentials"}, "ground_state": {"method": "r²SCAN", "program": "dft", "energy_above_hull_meV_per_atom": 0, "magnetic_order": "none"}, "notes_on_the_results": {"notes": ["The mean ε₁ first rises through zero at 1.22 eV, but with an ε₂ of 37 that is too damped to count as a plasmon. The lowest zero that is sharp, or has little loss, is the plasmon at 20.18 eV.", "The mean ε₂ of the transitions between bands is already over 1 at 0.3 eV, the lowest energy that is looked at, so no onset is given. A clear window, in which it stays under 1 just above the plasmon, is looked for only where the plasmon lies under 5 eV.", "At 633 nm, depending on the polarisation, it reflects 56% across c and 59% along c, a contrast of 3 points.", "The absorption of a small sphere of it in water has no strong, clear peak between 0.5 and 5 eV, but rises to 36 μm² per μm³ by 5 eV. The sphere's plasmon needs ε₁ near −3.5 and a small ε₂.", "From 4.99 eV to 5.69 eV, ε₁ is negative for one polarisation and positive for another, and that is the widest of several such stretches. But to count as hyperbolic it has to be larger in size than ε₂ in both, and no such range is 0.05 eV wide. Within that stretch it comes nearest at 5.20 eV, where ε is 0.95 + 12i across c and −1.5 + 13i along c."]}, "run_times": {"this_property": ["r²SCAN single point with independent-particle optics (17 atoms, 288 k-points, 246 bands, k·p interpolation between the k-points): 62 s on 16 vCPUs (AMD EPYC)."]}}